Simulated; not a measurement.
{"formula": "Y3Mg2RuIr2Zn", "space_group": "Amm2", "property": "optical response and colour of a metal", "method": {"name": "r²SCAN", "program": "dft", "known_error": "In our tests on 21 metals, its reflectance near 633 nm missed the measured one by 4 percentage points in the median, but by 19 to 28 in copper, TiN and AuAl₂, and in an earlier test by 38 in VN."}, "notes": ["The spectrum is that of independent particles, without local fields or spin–orbit coupling. The free electrons' damping isn't calculated, but taken as 0.1 eV. The transitions between bands are smeared by 0.1 eV, and their lifetimes, which would smooth peaks and dips, are left out.", "A reflectance is a flat surface's at normal incidence, and the colour is that of its mirror reflection in daylight. They and ε are means over polarisations. The film is free-standing and has that mean ε, and the sunlight is AM1.5G. The sphere is far smaller than the wavelength, and a value for a range is a mean over photon energy.", "The lowest plasmon is taken as the first energy at which ε₁ rises through zero with an ε₂ under 2, or under 5 if that zero is sharp. The strongest peak of energy loss can lie far higher. Over 8 eV ε₁ often grazes zero, so the plasmon can be many eV wide, and another zero could have counted. Its energy hasn't been tested against measurement."], "values": {"unscreened_plasma_energy_of_free_electrons_eV": 2.94, "least_unscreened_plasma_energy_over_polarisations_eV": 2.74, "polarisation_of_plasmon_and_onset": "along b", "lowest_plasmon_eV": 13.44, "interband_onset_eV": null, "reflectance_percent": {"450 nm": 58, "550 nm": 59, "633 nm": 58, "650 nm": 58}, "permittivity_at_633_nm": {"ε1": -0.65, "ε2": 25}, "interband_ε2": {"0.5 eV": 60, "0.75 eV": 47, "1 eV": 39, "1.25 eV": 35, "1.5 eV": 30, "2 eV": 25, "3 eV": 14, "5 eV": 6.1}, "plasmonic_quality_−ε1/ε2_at_633_nm": 0.03, "colour_CIELAB": {"L*": 81, "a*": -1, "b*": 0, "C*": 1}, "sunlight_absorbed_by_an_opaque_piece_percent": 40, "daylight_through_a_10_nm_film_percent": 18, "width_of_hyperbolic_range_eV": 0.0, "absorption_of_a_small_sphere_in_water_um2_per_um3": {"400 to 700 nm": 13, "700 to 1350 nm": 4.3}, "mean_interband_ε2_from_800_to_2500_nm": 41}, "structure": {"cell": {"a": 4.01, "b": 12.437, "c": 7.157}, "sites": [["Y", "2a", 0, 0, 0], ["Y", "4d", 0, 0.2017, 0.3691], ["Mg", "4e", 0.5, 0.1211, 0.6977], ["Ru", "2a", 0, 0, 0.5606], ["Ir", "4e", 0.5, 0.1657, 0.0756], ["Zn", "2b", 0.5, 0, 0.3336]], "relaxed_in": "r²SCAN", "starting_structure": "a calculated one from the Open Quantum Materials Database"}, "ground_state": {"method": "r²SCAN", "program": "dft", "energy_above_hull_meV_per_atom": 39, "magnetic_order": "none"}, "notes_on_the_results": {"notes": ["The free electrons' plasma energy is 2.94 eV (2.8 along a, 3.2 along b and 2.7 along c). The plasmon is given for light polarised along b, where the crystal conducts best. That polarisation's ε₁ first rises through zero at 1.04 eV, but with an ε₂ of 32 that is too damped to count as a plasmon. The lowest zero that is sharp, or has little loss, is the plasmon at 13.44 eV.", "For light polarised along b, the ε₂ of the transitions between bands is already over 1 at 0.3 eV, the lowest energy that is looked at, so no onset is given. A clear window, in which it stays under 1 just above the plasmon, is looked for only where the plasmon lies under 5 eV.", "At 633 nm, by axis, ε is −0.42 + 25i along a, 0.32 + 25i along b and −1.9 + 26i along c. Depending on the polarisation, it reflects 58% along a, 57% along b and 59% along c, a contrast of 2 points.", "The absorption of a small sphere of it in water has no strong, clear peak between 0.5 and 5 eV, but rises to 91 μm² per μm³ by 5 eV. The sphere's plasmon needs ε₁ near −3.5 and a small ε₂.", "From 0.33 eV to 1.03 eV, ε₁ is negative for one polarisation and positive for another, and that is the widest of several such stretches. But to count as hyperbolic it has to be larger in size than ε₂ in both, and no such range is 0.05 eV wide. Within that stretch it comes nearest at 0.52 eV, where ε is −8.3 + 64i along a, −14 + 69i along b and 24 + 58i along c."]}, "run_times": {"this_property": ["r²SCAN single point with independent-particle optics (9 atoms, 360 k-points, 180-point k-mesh for the optics, 141 bands, k·p interpolation between the k-points): 1.8 min on 4 vCPUs (AMD EPYC)."]}}